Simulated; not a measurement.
{"material": "amorphous B₅₅Ca₄₅ oxide", "nominal_atomic_percent": {"B": 24.18, "Ca": 19.78, "O": 56.04}, "how_its_cells_were_made": "The learned potential PET-MAD-S 1.6 cooled 6 melts of about 99 atoms (starting temperature 2300 to 3000 K) at 64 to 83 K/ps, with its pressure corrected to DFT's, to 45% of their starting temperature, and then to 300 K in a few ps. VASP, in r²SCAN+rVV10 without spin, then relaxed each glass's atoms and volume at 0 K. Springs kept the hot anions from pairing. So fast a quench leaves more disorder than a real glass has, and the composition may really crystallise or unmix.", "cells": 6, "density": {"method": "The volume that VASP's r²SCAN+rVV10 gave after the learned potential's quench.", "known_error": "It was 4% from the measured density (root mean square) in 45 oxide glasses and dense films.", "g_per_cm3": 2.7}, "thermal_conductivity": {"method": "Calculated by the harmonic theory of Allen and Feldman, in r²SCAN+rVV10 without spin, by our plane-wave PAW DFT code. That relaxed each cell's atoms again at its volume, to 0.003 eV/Å, and found its force constants by perturbation theory, at 500 eV and Γ. They were interpolated to 4×4×4 wavevectors, with the long-ranged forces of the Born charges. A mode's diffusivity sums its couplings to the others by the heat flux, and we gave that sum's delta function a Gaussian's standard deviation of 1.2 to 1.3 meV, which is four spacings of the lower half of the modes. The modes have Bose–Einstein statistics, and the structure is frozen at every temperature. Anharmonicity, the long free paths of sound waves, any electrons' heat and a film's interfaces are left out.", "known_error": "It usually reads low, and it failed its check on films. For about 55 bulk oxide glasses at room temperature, it gave a median 0.8 of the measured value, and 0.65 to 1.1 for eight in ten. About a quarter of those were measured as diffusivities, which we multiplied by our own heat capacities. For 19 oxide and nitride films the median was 0.8 too, but that range was 0.5 to 1.6, and it predicted the changes between one laboratory's films no better than assuming none. In–Zn and In–Ga–Zn oxides read 0.45 to 0.75, and no oxide of Hf or Zr could be checked. Other temperatures are nearly unchecked, and the cold values can be much lower still, as Si₃N₄'s was at 100 K.", "numerical_tests": "In tests on three to fourteen oxide cells each, other k-points, a higher cutoff or HSE06 moved the value at 300 K by under 2%. Twice the atoms moved Al₂O₃'s by 2%, and SiO₂'s by −1 ± 8%. VASP's force constants, with our own sum, agreed within 3% in two cells.", "at_300_k_w_per_m_k": 0.735, "its_standard_error_over_the_cells": 0.02, "by_cell_at_300_k_w_per_m_k": {"1": 0.743, "2": 0.727, "3": 0.682, "4": 0.72, "5": 0.825, "6": 0.711}, "thermal_diffusivity_at_300_k_mm2_per_s": 0.34, "by_temperature_w_per_m_k": {"100 K": 0.45, "150 K": 0.585, "200 K": 0.659, "250 K": 0.704, "300 K": 0.735, "400 K": 0.775, "500 K": 0.801, "600 K": 0.82}}, "minimum_thermal_conductivity": {"method": "Cahill and Pohl's formula, for comparison, with the speeds of sound from Voigt's averages of VASP's r²SCAN+rVV10 elastic constants. For those a learned potential proposed how the ions follow a strain.", "known_error": "For about 75 oxides and nitrides, the value at 300 K was a median 1.0 times the measured one, and 0.7 to 1.6 for eight in ten. Such cells' Young's moduli average about a fifth under the measured ones, so the speeds are probably a tenth low.", "longitudinal_and_transverse_speeds_km_per_s": [6.04, 3.1], "at_300_k_w_per_m_k": 1.1, "at_high_temperature_w_per_m_k": 1.3}, "thermodynamics": {"method": "Our harmonic sums over the same r²SCAN+rVV10 modes of our DFT code, at constant volume.", "known_error": "They weren't checked against measurements. They leave out anharmonicity, expansion, the glass transition and the configurational entropy.", "heat_capacity_j_per_g_k": {"100 K": 0.333, "150 K": 0.495, "200 K": 0.619, "250 K": 0.718, "300 K": 0.8, "400 K": 0.923, "500 K": 1.01, "600 K": 1.07}, "vibrational_entropy_at_300_k_j_per_k_and_mole_of_atoms": 16.1, "zero_point_energy_mev_per_atom": 101.0}, "vibrations": {"method": "Our sums over the same harmonic r²SCAN+rVV10 modes and Allen–Feldman diffusivities of our DFT code, with the cells pooled. A participation ratio is 1 where all atoms share a mode's energy equally.", "known_error": "They weren't checked against measurements. In four cells of various glasses, VASP's wavenumbers agreed within about 5 cm⁻¹ (root mean square). So small a cell describes the lowest band poorly, and overstates a localised mode's participation ratio.", "columns": ["per cent of the modes", "their mean diffusivity in mm²/s", "per cent of the conductivity at 300 K", "their mean participation ratio at Γ", "per cent of the infrared intensity at Γ, by the Born charges of every cell"], "by_wavenumber_per_cm": {"0 to 100": [6.1, 0.768, 21.9, 0.37, 0.6], "100 to 200": [16.7, 0.503, 37.8, 0.38, 3.1], "200 to 300": [16.8, 0.355, 25.0, 0.37, 8.6], "300 to 400": [11.5, 0.259, 11.3, 0.29, 8.3], "400 to 500": [5.4, 0.071, 1.3, 0.17, 1.4], "500 to 600": [5.8, 0.039, 0.6, 0.15, 1.7], "600 to 700": [7.3, 0.043, 0.7, 0.16, 3.0], "700 to 800": [6.9, 0.04, 0.5, 0.1, 4.0], "800 to 900": [3.1, 0.031, 0.1, 0.11, 3.7], "900 to 1000": [3.6, 0.019, 0.1, 0.08, 2.7], "1000 to 1100": [2.4, 0.053, 0.1, 0.08, 8.2], "1100 to 1200": [2.5, 0.129, 0.2, 0.09, 12.8], "1200 to 1300": [4.0, 0.103, 0.2, 0.09, 12.3], "1300 to 1400": [3.3, 0.131, 0.1, 0.07, 14.2], "1400 to 1500": [3.7, 0.208, 0.2, 0.09, 13.6], "1500 to 1600": [0.7, 0.119, 0.0, 0.05, 1.9]}}, "dielectric_response": {"method": "Perturbation theory in r²SCAN+rVV10 by our DFT code, on a shifted 2×2×2 mesh, with the ions' part from the harmonic modes at Γ. One soft mode can dominate that part in a cell, so these are medians over every cell.", "known_error": "These weren't themselves checked against measurements. In 356 oxide cells both constants were a median 2% above those of a method in VASP, whose static constant erred by about 25% against measured oxides. That one was 1.6 to 1.8 times too high for five of nine films with much La or Zr, and only 0.4 to 0.6 of the four highest measured constants, those of Nb₂O₅, SrTa₂O₆, LaLuO₃ and a bismuth borate.", "electronic_dielectric_constant": 2.71, "static_dielectric_constant": 8.42, "mean_born_charges_e": {"B": 2.07, "Ca": 2.36, "O": -1.73}}, "run_times": ["r²SCAN+rVV10 relaxation, perturbation theory with a field and Allen–Feldman sums in our DFT code, 6 runs (98 to 100 atoms): 355 to 439 s each on 16 vCPUs (AMD EPYC)."]}